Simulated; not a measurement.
{"material": "amorphous SiO₂/largely crystalline HfO₂ with an oxide layer of 50% Al and 50% Sn", "family": "dipole layers between amorphous silica and largely crystalline hafnia", "design": {"dopant": "Al", "codopant": "Sn", "share": 50}, "added_cations_1e14_per_cm2": {"Al": 3.63, "Sn": 3.63}, "method": "Learned potentials made this structure. NEP89 quenched the two films, and PET-MAD relaxed them, and then, with every mass set to 25 u, melted the middle of the stack at 5000 K, held it at 3200 K for 4.5 ps, cooled it to 1400 K in 9 ps and then to 100 K, and relaxed it. r²SCAN at 500 eV (PAW, Γ point, dipole correction) then relaxed it for up to 12 steps, towards 0.12 eV/Å. Atoms tagged 0 stayed where the potentials put them, and those tagged 2 moved as one body. The undoped stacks' and crystalline oxides' values were calculated beforehand in the DFT code, with the same PAW files. A threshold shift is the vacuum step of a blank, which is the same stack with a layer of HfO₂, less this stack's.", "check_against_measurements": "This method missed its check: for six elements, differences between mean shifts were 0.32 V off, where 0.25 was allowed and predicting no change gives 0.44. That supports a large change's direction, and not its size. The other quantities are unchecked. Measured with Al alone, in other stacks: +40 mV for each 10¹⁴/cm² (Suarez-Segovia et al., IEEE Electron Device Letters), and +0.12 V for 0.56 nm of its oxide (Zheng et al., IEEE Transactions on Electron Devices, 2022). No measured shift was compared for Sn.", "limits": "There is no silicon channel, gate metal or fixed charge, and the layer was put at the interface by hand. The potentials have no explicit long-range electrostatics. PET-MAD's energies favour large dipoles more than r²SCAN's do, so it probably exaggerates differences between layers. The slab's free faces can set its gap. The melt's height is fixed by an assumed volume for each oxide, which the added thickness mostly repeats.", "note": "This is one small glass. Its step scatters from glass to glass by 0.6 to 1.2 V, depending on the layer, so only the mean of many is a prediction. A state's shares are as the DFT code divides it among the atoms, and another division would give other shares.", "zero_of_the_shifts": "The blank only adds HfO₂ to HfO₂, which should shift nothing, yet its vacuum step lies 0.26 ± 0.05 V from that of the stack with no layer, for an unknown cause. So the zero of these shifts is unsure by about that much, and those from the blank were mostly more negative than the measured ones.", "threshold_shift_of_all_cells_V": {"mean": 0.034, "standard_error": 0.079, "cells": 118, "mean_from_the_stack_with_no_layer": 0.298}, "r2SCAN": {"vacuum_step_hafnia_less_silica_eV": -0.68, "slab_gap_eV": 2.083, "highest_filled_state_shares": {"Si": 0.0, "O": 0.96, "Hf": 0.04, "Sn": 0.0, "Al": 0.0}, "lowest_empty_state_shares": {"Si": 0.0, "O": 0.52, "Hf": 0.08, "Sn": 0.4, "Al": 0.0}, "threshold_shift_V": -0.172, "largest_force_left_eV_per_angstrom": 0.104, "dopants": {"Al": {"effective_coordination_number": 4.36, "oxygen_bond_angstrom": 1.795, "share_of_its_oxygens_on_Si": 0.24, "share_of_its_oxygens_on_Hf": 0.65}, "Sn": {"effective_coordination_number": 4.79, "oxygen_bond_angstrom": 2.03, "share_of_its_oxygens_on_Si": 0.28, "share_of_its_oxygens_on_Hf": 0.72}}, "Si_O_Si_bridges": 44, "oxygens_on_one_Si": 8, "O_O_bonds": 0}, "structure_from_the_learned_potentials": {"cell_angstrom": [10.5, 10.5, 29.0], "elements": "Si O Si O O O O O O Si O O O O Si Si O Si O Si O O O O Si O Si Si O O Si O O Si Si Si O O O Si O Si O O O Si Si Si Si O O O O O O O O O O O Si Si O O Si O O Si O O O O O O O Hf Hf O O Hf O O O Hf O O Hf O Hf O O Hf O Hf O O Hf Hf O O Hf O O Hf O O O O Hf Hf Hf O O O O O Hf O Hf O O O O O O O O Hf Hf O O O Hf Hf Hf O O O O O O Hf Hf O Sn Sn O O O Al Sn O O Al O Sn O O Al O O O O O Al O", "tags": "0001010000110101000111100111100111110110010100100001100100011101111000111121211111212121212121111122121121212222111221222221121112212212122212221111111111111111111111", "positions_angstrom": [[9.522, 5.212, 6.555], [1.116, 10.161, 7.766], [8.882, 2.516, 6.548], [2.41, 9.535, 11.74], [2.77, 6.05, 5.723], [8.153, 3.277, 12.4], [8.828, 3.955, 5.771], [6.67, 3.954, 9.121], [2.35, 8.626, 5.84], [1.227, 9.735, 6.176], [0.562, 7.359, 13.323], [2.358, 4.477, 13.116], [7.623, 1.512, 6.281], [4.205, 8.35, 10.126], [9.323, 7.994, 6.495], [3.37, 4.427, 9.293], [2.025, 3.406, 5.46], [4.542, 7.228, 9.006], [2.175, 1.933, 7.511], [3.015, 0.522, 11.393], [8.382, 1.088, 10.83], [0.693, 1.838, 9.638], [2.124, 1.842, 11.82], [5.944, 7.46, 8.187], [6.15, 8.318, 6.807], [4.342, 0.643, 12.254], [9.795, 7.115, 12.337], [10.437, 8.173, 9.506], [2.882, 0.514, 9.72], [8.635, 5.38, 7.923], [1.447, 2.0, 6.054], [7.278, 9.214, 10.743], [6.139, 2.27, 11.022], [7.119, 8.51, 12.237], [9.272, 4.217, 11.798], [1.283, 2.814, 10.815], [1.71, 0.561, 5.333], [4.231, 3.101, 9.56], [8.037, 9.248, 16.164], [3.375, 7.465, 6.291], [9.518, 6.581, 5.712], [7.442, 1.912, 11.9], [7.717, 8.217, 6.387], [4.301, 5.73, 9.604], [3.365, 7.484, 7.916], [2.111, 4.739, 6.436], [2.672, 8.302, 10.715], [8.258, 4.146, 8.898], [6.875, 0.624, 7.447], [3.033, 4.495, 7.732], [9.944, 7.774, 8.001], [8.641, 8.174, 12.737], [0.197, 3.386, 11.947], [5.924, 9.937, 6.9], [8.842, 2.826, 8.146], [9.8, 9.59, 9.958], [4.935, 7.755, 5.836], [0.576, 4.932, 6.935], [10.242, 9.147, 5.806], [1.534, 8.303, 9.571], [8.325, 10.224, 9.941], [5.763, 2.683, 9.53], [5.98, 1.523, 8.44], [10.031, 7.148, 10.718], [5.494, 6.601, 13.58], [9.076, 4.428, 10.236], [9.336, 5.571, 12.639], [1.67, 0.915, 8.663], [10.326, 1.927, 6.176], [8.086, 10.448, 8.292], [2.025, 4.113, 10.175], [2.594, 6.86, 11.41], [4.27, 8.888, 16.736], [5.884, 7.15, 17.847], [1.349, 4.488, 23.663], [2.261, 9.418, 17.414], [8.355, 5.933, 22.132], [7.646, 5.279, 17.208], [5.317, 0.849, 15.219], [10.083, 6.89, 19.442], [6.138, 6.851, 15.125], [1.234, 0.744, 19.896], [6.598, 2.097, 21.657], [9.278, 3.932, 17.118], [1.343, 2.044, 23.6], [2.847, 6.077, 17.649], [3.098, 3.34, 23.239], [1.591, 3.338, 19.744], [6.599, 3.347, 23.243], [3.296, 9.073, 19.139], [4.852, 9.738, 23.659], [10.281, 2.245, 19.579], [10.096, 7.34, 21.642], [2.943, 1.715, 19.452], [8.491, 1.044, 19.96], [1.351, 6.064, 20.044], [0.965, 6.333, 16.427], [4.077, 6.944, 16.167], [6.602, 10.067, 21.846], [8.355, 9.745, 23.657], [6.645, 1.725, 19.451], [3.102, 4.811, 21.847], [7.028, 1.211, 13.246], [6.632, 5.431, 19.144], [10.099, 10.066, 21.836], [4.079, 7.433, 13.965], [3.097, 2.09, 21.651], [8.825, 3.465, 18.936], [4.853, 0.681, 22.137], [10.102, 8.594, 23.225], [1.35, 0.678, 22.124], [10.091, 2.094, 21.645], [6.578, 10.23, 18.272], [6.09, 2.004, 17.425], [8.349, 5.975, 20.021], [8.351, 2.052, 23.609], [4.853, 5.929, 22.136], [0.194, 4.508, 15.51], [3.104, 8.592, 23.229], [6.613, 7.345, 21.65], [3.106, 7.338, 21.647], [3.104, 10.063, 21.839], [4.846, 4.49, 23.667], [3.676, 3.301, 18.357], [8.698, 7.922, 18.254], [1.352, 7.297, 23.595], [4.82, 0.951, 19.982], [2.925, 5.001, 19.346], [4.291, 2.456, 16.584], [8.362, 7.301, 23.608], [6.602, 4.818, 21.854], [0.189, 2.383, 17.501], [8.35, 0.685, 22.131], [1.352, 5.924, 22.128], [6.975, 0.515, 16.331], [4.845, 2.047, 23.613], [6.229, 3.618, 19.408], [4.858, 7.298, 23.606], [8.352, 4.495, 23.664], [10.101, 4.812, 21.843], [4.737, 5.768, 19.929], [6.608, 8.595, 23.235], [10.098, 3.341, 23.235], [1.353, 9.738, 23.65], [2.34, 6.538, 13.271], [7.633, 7.211, 16.521], [0.273, 1.626, 14.587], [9.69, 7.267, 15.936], [0.267, 10.175, 16.753], [3.777, 4.345, 14.473], [5.146, 8.954, 18.566], [0.7, 8.048, 18.044], [6.236, 9.278, 13.32], [5.526, 0.361, 13.481], [4.956, 5.102, 13.402], [1.16, 3.251, 14.159], [10.387, 5.454, 17.94], [4.694, 4.345, 16.014], [9.726, 8.766, 17.016], [2.172, 7.988, 15.945], [3.007, 0.894, 17.507], [6.356, 7.034, 12.278], [3.005, 2.778, 14.933], [8.537, 1.753, 16.276], [10.269, 1.259, 16.198], [2.62, 5.718, 15.16]]}, "structure_after_r2SCAN": {"cell_angstrom": [10.5, 10.5, 29.0], "elements": "Si O Si O O O O O O Si O O O O Si Si O Si O Si O O O O Si O Si Si O O Si O O Si Si Si O O O Si O Si O O O Si Si Si Si O O O O O O O O O O O Si Si O O Si O O Si O O O O O O O Hf Hf O O Hf O O O Hf O O Hf O Hf O O Hf O Hf O O Hf Hf O O Hf O O Hf O O O O Hf Hf Hf O O O O O Hf O Hf O O O O O O O O Hf Hf O O O Hf Hf Hf O O O O O O Hf Hf O Sn Sn O O O Al Sn O O Al O Sn O O Al O O O O O Al O", "tags": "0001010000110101000111100111100111110110010100100001100100011101111000111121211111212121212121111122121121212222111221222221121112212212122212221111111111111111111111", "positions_angstrom": [[9.522, 5.212, 6.555], [1.116, 10.161, 7.766], [8.882, 2.516, 6.548], [2.358, 9.475, 11.719], [2.77, 6.05, 5.723], [8.196, 3.122, 12.482], [8.828, 3.955, 5.771], [6.67, 3.954, 9.121], [2.35, 8.626, 5.84], [1.227, 9.735, 6.176], [0.623, 7.15, 13.21], [2.455, 4.201, 12.862], [7.623, 1.512, 6.281], [4.193, 8.329, 10.141], [9.323, 7.994, 6.495], [3.385, 4.416, 9.285], [2.025, 3.406, 5.46], [4.542, 7.228, 9.006], [2.175, 1.933, 7.511], [2.971, 0.443, 11.339], [8.369, 0.999, 10.827], [0.67, 1.813, 9.612], [2.077, 1.767, 11.782], [5.944, 7.46, 8.187], [6.15, 8.318, 6.807], [4.352, 0.558, 12.086], [9.806, 6.993, 12.289], [10.439, 8.127, 9.506], [2.872, 0.487, 9.689], [8.635, 5.38, 7.923], [1.447, 2.0, 6.054], [7.3, 9.088, 10.65], [6.175, 2.263, 11.028], [7.148, 8.327, 12.114], [9.239, 4.113, 11.821], [1.278, 2.792, 10.766], [1.71, 0.561, 5.333], [4.242, 3.093, 9.577], [8.088, 8.846, 15.865], [3.375, 7.465, 6.291], [9.518, 6.581, 5.712], [7.444, 1.806, 11.907], [7.717, 8.217, 6.387], [4.322, 5.717, 9.584], [3.365, 7.484, 7.916], [2.111, 4.739, 6.436], [2.649, 8.236, 10.706], [8.258, 4.146, 8.898], [6.875, 0.624, 7.447], [3.033, 4.495, 7.732], [9.944, 7.774, 8.001], [8.665, 8.072, 12.674], [0.186, 3.315, 11.902], [5.924, 9.937, 6.9], [8.842, 2.826, 8.146], [9.819, 9.547, 9.965], [4.935, 7.755, 5.836], [0.576, 4.932, 6.935], [10.242, 9.147, 5.806], [1.532, 8.269, 9.547], [8.335, 10.154, 9.919], [5.778, 2.679, 9.541], [5.98, 1.523, 8.44], [10.027, 7.053, 10.666], [5.576, 6.277, 13.351], [9.031, 4.35, 10.267], [9.262, 5.486, 12.62], [1.67, 0.915, 8.663], [10.326, 1.927, 6.176], [8.086, 10.448, 8.292], [2.009, 4.081, 10.117], [2.568, 6.762, 11.309], [4.313, 8.499, 16.444], [5.903, 6.768, 17.576], [1.384, 3.969, 23.319], [2.283, 9.005, 17.117], [8.389, 5.414, 21.789], [7.68, 4.864, 16.911], [5.242, 0.486, 15.022], [10.114, 6.441, 19.136], [6.216, 6.498, 14.881], [1.274, 0.244, 19.523], [6.632, 1.579, 21.313], [9.301, 3.491, 16.792], [1.377, 1.526, 23.257], [2.882, 5.646, 17.385], [3.133, 2.822, 22.896], [1.61, 2.846, 19.436], [6.634, 2.829, 22.9], [3.319, 8.606, 18.818], [4.887, 9.22, 23.316], [10.322, 1.759, 19.235], [10.131, 6.821, 21.298], [2.978, 1.247, 19.134], [8.542, 0.554, 19.618], [1.364, 5.572, 19.715], [1.009, 5.913, 16.165], [4.148, 6.531, 15.96], [6.637, 9.548, 21.503], [8.39, 9.226, 23.314], [6.722, 1.288, 19.115], [3.137, 4.293, 21.504], [6.991, 1.02, 13.198], [6.658, 4.995, 18.833], [10.134, 9.548, 21.492], [4.15, 7.064, 13.746], [3.132, 1.572, 21.308], [8.84, 2.947, 18.579], [4.887, 0.163, 21.794], [10.137, 8.075, 22.882], [1.385, 0.16, 21.781], [10.126, 1.575, 21.302], [6.659, 9.842, 17.902], [6.197, 1.61, 17.083], [8.405, 5.477, 19.682], [8.385, 1.533, 23.265], [4.887, 5.411, 21.792], [0.264, 4.11, 15.198], [3.138, 8.074, 22.886], [6.647, 6.827, 21.307], [3.14, 6.82, 21.303], [3.139, 9.544, 21.495], [4.881, 3.972, 23.324], [3.727, 2.852, 18.091], [8.726, 7.513, 17.972], [1.386, 6.778, 23.251], [4.882, 0.418, 19.612], [2.957, 4.54, 19.054], [4.369, 2.072, 16.308], [8.397, 6.783, 23.264], [6.636, 4.299, 21.51], [0.251, 1.966, 17.161], [8.385, 0.167, 21.787], [1.386, 5.406, 21.785], [7.037, 0.127, 15.949], [4.88, 1.529, 23.27], [6.276, 3.177, 19.068], [4.892, 6.779, 23.262], [8.386, 3.977, 23.321], [10.136, 4.293, 21.5], [4.764, 5.284, 19.612], [6.642, 8.076, 22.892], [10.132, 2.823, 22.892], [1.388, 9.22, 23.306], [2.366, 6.242, 13.131], [7.68, 6.812, 16.278], [0.432, 1.224, 14.279], [9.721, 6.851, 15.663], [0.305, 9.756, 16.442], [3.897, 4.0, 14.189], [5.184, 8.637, 18.264], [0.728, 7.62, 17.75], [6.213, 9.078, 13.161], [5.48, 0.139, 13.303], [5.096, 4.764, 13.138], [1.287, 2.882, 13.891], [10.404, 5.005, 17.63], [4.774, 3.988, 15.758], [9.758, 8.36, 16.728], [2.222, 7.569, 15.662], [3.062, 0.475, 17.188], [6.438, 6.828, 12.088], [3.129, 2.425, 14.62], [8.618, 1.339, 15.905], [10.345, 0.842, 15.858], [2.706, 5.32, 14.934]]}, "run_times": ["melt and quench of 2 cells with the learned potential PET-MAD, 64 runs (166 atoms): 2,218 to 4,771 s each on 4 vCPUs (AMD EPYC, Intel Xeon).", "r²SCAN relaxation, 128 runs (166 atoms): 93 to 1,556 s each on 16 vCPUs (AMD EPYC, Intel Xeon).", "HSE06 single point, 4 runs (166 atoms): 420 to 564 s each on 16 vCPUs (AMD EPYC)."]}